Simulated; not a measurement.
{"formula": "LaScCu10", "space_group": "Pmmm", "property": "orbital make-up of the electronic states", "method": {"name": "r²SCAN, with Löwdin's projections of the states", "program": "our DFT code", "known_error": "In our tests on 61 crystals, our DFT code and VASP agreed within 0.05 eV on a centre and 1 point on a share nine times in ten, but another choice of orbitals often changes a share by 10 to 60% of itself, and typically moves a centre by 0.1 eV, or by 0.3 for an early metal's d and 0.7 for a metal's p."}, "notes": ["Our DFT code projects the states on free atoms' orbitals, made orthogonal by Löwdin's method, and our own script averages over energy, so counts and shares are approximate.", "A shell's centre is the mean energy of the middle 80% of its filled states, over all its element's atoms, and its marks are the means around their 10% and 90% points. Its count includes its share of the bonds, so a formally empty shell has one too.", "Energies are from the Fermi level, and states are counted down to −12 eV, or −17 for La 5d and Sc 3d. A shell may have gaps between its marks, so its centre is a mean and needn't be a level. Weight in a distant band can pull a mark far out, and the centre too.", "Densities of states are of both spins, and are converged to about 5%, except beside narrow peaks and in dips. Those at the Fermi level are averaged over about 0.1 eV, so beside a steep edge they take in its tail.", "The d shells of La and Sc are wide enough to take in part of the neighbours' states, so their weight in the filled states and at the Fermi level can be too high.", "The f shell of La is empty in the free atom, so its count is mixed in from other states, and its weight in the filled states and at the Fermi level depends much on the projection."], "caution": "Some of these results are doubtful; see the notes after them.", "structure": {"cell": {"a": 4.062, "b": 4.975, "c": 8.66}, "sites": [["La", "1a", 0, 0, 0], ["Sc", "1g", 0, 0.5, 0.5], ["Cu", "1d", 0.5, 0, 0.5], ["Cu", "1f", 0.5, 0.5, 0], ["Cu", "2q", 0, 0, 0.3444], ["Cu", "2r", 0, 0.5, 0.1825], ["Cu", "4v", 0.5, 0.2551, 0.2604]], "relaxed_in": "r²SCAN", "starting_structure": "a calculated one from the Alexandria database"}, "values": {"filled_shells": {"La 5d": {"electrons_per_atom": 2.5, "centre_eV": -2.86, "lower_mark_eV": -5.7, "upper_mark_eV": -0.3}, "La 4f": {"electrons_per_atom": 0.2, "centre_eV": -2.48, "lower_mark_eV": -4.5, "upper_mark_eV": -0.3}, "Sc 3d": {"electrons_per_atom": 1.8, "centre_eV": -2.36, "lower_mark_eV": -5.2, "upper_mark_eV": -0.2}, "Cu 3d": {"electrons_per_atom": 9.7, "centre_eV": -3.24, "lower_mark_eV": -4.5, "upper_mark_eV": -2.1}}, "states_at_the_fermi_level_per_eV_per_atom": 0.54, "mean_states_per_eV_per_atom_in_ranges_from_the_fermi_level": {"−1.5 to 0 eV": 0.38, "−0.3 to 0 eV": 0.48, "0 to 0.3 eV": 0.63, "0 to 1.5 eV": 0.56}, "shares_at_the_fermi_level_percent": {"Cu 3d": 21, "Sc 3d": 19, "La 5d": 17, "La 4f": 2, "the rest": 41}, "states_at_the_fermi_level_per_eV_per_atom_of_its_element": {"La 5d": 1.13, "La 4f": 0.097, "Sc 3d": 1.2, "Cu 3d": 0.14}}, "ground_state": {"method": "r²SCAN", "program": "our DFT code", "energy_above_hull_meV_per_atom": 18, "magnetic_order": "none"}, "notes_on_the_results": {"notes": ["Within 1.5 eV of the Fermi level the density of states, per eV and atom and averaged over about 0.1 eV, is highest (0.70) at +0.35 eV. Within 1.5 eV of the Fermi level it is lowest (0.28) at −0.95 eV.", "The rest of the states lies in shells that aren't named, such as most elements' outer s, or in no orbital, as between the atoms. At the Fermi level it is so large that the named shells are a poor description. Most metals' empty p shells aren't projected on, so their neighbours' counts and shares take in part of that weight."]}, "run_times": {"this_property": ["Our DFT code, r²SCAN single point with density of states (12 atoms, 252 k-points, 1,664-point k-mesh for the density of states): 89 s on 16 vCPUs (Intel Xeon)."]}}